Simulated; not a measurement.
{"formula": "La2Hf2O7", "space_group": "Fd-3m", "property": "point defect", "of": {"defect": "La on Hf's site"}, "method": {"name": "r²SCAN supercell at one k-point, searched from several starting structures in PBEsol, corrected for its size, and set against HSE06's band edges", "program": "VASP 6.6.1, with our DFT code for the band edges and the permittivity, and pydefect 0.10.1 for the correction", "known_error": "This sort of defect wasn't checked systematically, but donors' levels deeper than 0.1 eV were 0.4 eV from measured ones on average, and anion vacancies' 0.6 eV; formation energies were 0.5 eV off for Schottky and Frenkel pairs, nearly all in halides, and a like calculation of neutral oxygen vacancies was 0.8 eV off."}, "notes": ["The band edges are HSE06's, by our DFT code, 6.0 eV apart. Aligned by the mean electrostatic potential, HSE06's valence-band top lies 0.73 eV below r²SCAN's, and its conduction-band bottom 0.39 eV above r²SCAN's, whose gap is 4.86 eV with the supercell's settings. These values leave out spin–orbit coupling, which narrows the ground state's gap by 0.06 eV. Unless it is said below, a deep level stays put while those edges move, so its depth changes by that edge's shift.", "Only the nearest neighbours are listed, so longer bonds may be left out.", "The remaining notes are on the crystal's structure and ground state.", "The gap in r²SCAN is typically 20 to 30% too narrow, by our tests."], "caution": "Some of these results are doubtful; see the notes after them.", "structure": {"origin_choice": 2, "cell": {"a": 10.773}, "sites": [["La", "16c", 0, 0, 0], ["Hf", "16d", 0.5, 0.5, 0.5], ["O", "8a", 0.125, 0.125, 0.125], ["O", "48f", 0.42, 0.125, 0.125]], "relaxed_in": "r²SCAN", "starting_structure": "a calculated one from the Materials Project"}, "values": {"stable_charges": null, "transition_levels": null, "formation_energy_with_fermi_level_at_valence_band_top_eV": null, "formation_energy_with_fermi_level_in_mid_gap_eV": null}, "ground_state": {"method": "r²SCAN", "program": "our DFT code", "energy_above_hull_meV_per_atom": 0, "magnetic_order": "none"}, "notes_on_the_results": {"notes": ["Charges from +3 to −2 were calculated, in a supercell of 88 atoms whose images lie 10.8 Å apart. There, at one mean-value k-point, away from Γ, VASP relaxed 17 defect structures with PBEsol, and then, with r²SCAN, the best at each charge that the defect held. A relaxation stops, often at its first step in the second functional, once it is predicted to gain under 4 meV more in the first or 8 meV in the second, and that gain is counted. One that runs out of steps may have up to 50 meV left. The size correction (after Kumagai and Oba) uses a static permittivity of 27.", "The defect's levels aren't settled, since at a charge of +2 a run didn't finish or didn't settle.", "The study goes on without counting those runs of the defect, so none of the numbers below is settled. As the Fermi level rises through the gap, the defect's charge goes from +2 to 0, then −1, then −2. (+2/0) isn't settled: it comes out 0.66 eV above the valence-band top and 5.32 eV below the conduction-band bottom, but would move towards the trapped hole's level by as much as that one is too deep, divided by its change of charge. The crossing (+2/−1) doesn't depend on that, and lies 0.79 eV above the valence-band top. (0/−1) lies 1.06 eV above the valence-band top and 4.92 eV below the conduction-band bottom: its hole traps itself on a pair of O that were 2.68 Å apart. That comes from the closed shell's own orbital, counted from the band edge, which avoids the self-interaction that spreads such a carrier. This level moves with that edge, so HSE06's shift is no part of its depth. (−1/−2) lies 5.24 eV above the valence-band top and 0.74 eV below the conduction-band bottom.", "At a charge of −1, it has 6 O at 2.35 Å, where Hf had 6 O at 2.09 Å. At a charge of −2, with one unpaired electron and 68% of the atoms' spin on three Hf and one La, it has 6 O at 2.37 Å, where Hf had 6 O at 2.09 Å. At a charge of +2, with one unpaired electron and 75% of the atoms' spin on two O, it has 6 O at 2.25 to 2.47 Å, where Hf had 6 O at 2.09 Å, and lies 0.6 Å off the site, and 4 O atoms have moved 0.7 to 0.8 Å off their sites. At a charge of 0 the defect has the trapped hole. It is shared by two O, which close from 2.68 to 2.38 Å and hold 42% and 36% of its orbital.", "Formation energy, not settled: 0.24 eV with the Fermi level in mid-gap (0.86 eV at the valence-band top and −3.48 eV at the conduction-band bottom), under the conditions of growth that favour the defect most, with chemical potentials, counted from the elements at 0 K, of −7.56 eV for La and −9.76 eV for Hf, in equilibrium with O₂ gas at 1000 K and 1 bar and solid La₂O₃ from the Materials Project. Under the conditions that favour it least, it costs 3.39 eV more. Where the energy is below zero, the defect would form until it had moved the Fermi level.", "At a charge of 0 the defect can capture an electron from the conduction-band bottom, which frees 4.92 eV. Its luminescence isn't settled, since its levels aren't, so these numbers are only for information. The atoms then move, by 3.8 amu^½ Å in mass-weighted distance, and give 1.26 eV to phonons, so the emission peaks at 3.67 eV. Of that relaxation, 0.33 eV is the correction for the cell's size, mostly for the ions' polarisation beyond it. The motion and its forces are only those within the cell. By the forces that set off that motion, the phonons' mean energy is 52 meV, and so the Huang–Rhys factor is 24. That makes the band 0.60 eV wide at half its height in the cold, and 0.69 eV at 300 K. The two states' parabolas cross 2.7 eV up, which is the classical barrier to capture without light. Any error in HSE06's gap passes into these energies.", "At a charge of +2 at least one starting structure didn't settle, or rearranged the whole cell, and is left out. Where La has a partly filled d or f shell, its levels are less sure, since r²SCAN misplaces such a shell. Much of the conduction-band bottom lies on La, whose 4f levels r²SCAN misplaces, so the defect's levels are less sure than usual.", "The remaining notes are on the crystal's structure and ground state.", "Learned potentials relaxed some other structures of this formula and put them higher, and DFT didn't calculate them, so one may still be lower."]}, "run_times": {"this_property": ["Our DFT code, HSE06 single point with band energies (22 atoms, 16 k-points, bands at 1 k-point): 55 s on 16 vCPUs (AMD EPYC).", "Our DFT code, r²SCAN single point with band energies (22 atoms, 4×4×4 k-mesh, bands at 4 k-points): 9 s on 4 vCPUs (AMD EPYC).", "Our DFT code, r²SCAN DFPT Γ-point phonons, permittivity and Born charges with their ground state (22 atoms, 3×3×3 k-mesh, further k-points of its own for the field's response): 45 s on 16 vCPUs (AMD EPYC).", "pydefect, finite-size charge corrections, 25 runs: 2 to 6 s each on 4 vCPUs, summing to 69 s.", "Its runs, timed or not, include those on the perfect crystal, and any on an element, but not those behind its hull of competing phases."]}}